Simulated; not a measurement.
{"formula": "UReB4", "space_group": "Pbam", "property": "relaxed structure and formation energy", "method": {"name": "r²SCAN", "program": "dft", "known_error": "On compounds of Pa to Cm in our tests, with or without rVV10, it missed over 50 measured formation enthalpies by 0.07 to 0.08 eV per atom and 147 volumes by 2.2% on average. Its competing phases and elements may have used any of our builds. Put on one zero, their energies agreed within 0.13 meV per atom in nine of ten, but about one magnetic run in fifty ended in another state."}, "notes": ["A learned potential took the relaxation's first steps, and DFT finished it. No distortion of lower symmetry was looked for, except any that an order of spins or orbitals brings, so the crystal may be unstable against one.", "The values with spin–orbit coupling rest on a further run, with no atom moved and the spins started along c. All the others leave it out. With Pa to Cm we haven't tested the coupling's effect on the formation energy against measurement, and it can differ much between functionals and between programs.", "The hull is built from a list of measured and predicted phases of these elements, in the same method. Most of those were relaxed by a learned potential and then loosely by DFT, which in a few left the potential's cell as it was.", "In our tests the cohesive energies of 22 transition metals missed by 0.4 eV per atom on average, and a compound carries its elements' errors in proportion.", "In our tests the cohesive energies of Th to Cm missed by up to 1 eV per atom.", "The states at the Fermi level are averaged over about 0.1 eV.", "A label such as B1 counts that element's sites, in the structure's order.", "A partly filled 5f shell has several states in r²SCAN, and a calculation can end in one that is up to 0.1 eV per atom above the lowest, with another gap and another ranking of the magnetic orders. In our tests, r²SCAN's volumes for metals with moments on uranium ran from 4% too small to 7% too large.", "The moments on uranium are the spins alone, without the orbital moment, which opposes the spin and is usually as large or larger. The real moments on uranium, and their order, may be quite different, and in many such metals they vanish.", "Uranium has no stable isotope, so this crystal is radioactive.", "DFT can miss strong correlation in the 5f bands of uranium, so the real states at the Fermi level may be quite different.", "r²SCAN can give a metal moments that are too large, or that the real one lacks, and can choose the wrong order."], "values": {"formation_energy_eV_per_atom": -0.577, "energy_above_hull_meV_per_atom": 0, "cohesive_energy_eV_per_atom": 6.87, "band_gap_eV": 0.0, "states_at_fermi_level_per_eV_per_atom": 0.37, "unenhanced_sommerfeld_coefficient_mJ_per_K2_per_mol_of_atoms": 0.87, "density_g_per_cm3": 12.54, "volume_Å3_per_atom": 10.32, "magnetic_order": "antiferromagnetic", "kind_of_order_is_decided_in_this_method": true, "net_moment_μB_per_formula_unit": 0.0, "formation_energy_with_spin_orbit_eV_per_atom": -0.595, "band_gap_with_spin_orbit_eV": 0.0, "states_at_fermi_level_with_spin_orbit_per_eV_per_atom": 0.39, "dimensions_of_bonding": 3, "is_polar": false, "nearest_neighbours_Å": {"B–B": 1.73, "Re–B": 2.29, "U–B": 2.66}, "neighbours": {"U": "14 B at 2.66 to 2.79 Å, 4 Re at 2.96 to 3.13 Å and 5 U (2 at 3.62, 1 at 3.75 and 2 at 3.77 Å)", "Re": "10 B at 2.29 to 2.43 Å, 1 Re at 2.71 Å and 4 U at 2.96 to 3.13 Å", "B1": "3 B (1 at 1.75, 1 at 1.77 and 1 at 1.87 Å), 2 Re at 2.35 Å and 4 U (2 at 2.73 and 2 at 2.79 Å)", "B2": "3 B (1 at 1.73 and 2 at 1.75 Å), 4 Re (2 at 2.41 and 2 at 2.43 Å) and 2 U at 2.66 Å", "B3": "3 B (2 at 1.75 and 1 at 1.85 Å), 2 Re at 2.37 Å and 4 U (2 at 2.73 and 2 at 2.77 Å)", "B4": "3 B (1 at 1.77, 1 at 1.85 and 1 at 1.87 Å), 2 Re at 2.29 Å and 4 U (2 at 2.74 and 2 at 2.78 Å)"}, "lowest_mixture_of_other_formulas": [{"formula": "U2ReB6", "space_group": "Pbam", "share_of_atoms": 0.75, "formation_energy_eV_per_atom": -0.602, "structure_is_from": "the Materials Project"}, {"formula": "ReB2", "space_group": "P6_3/mmc", "share_of_atoms": 0.25, "formation_energy_eV_per_atom": -0.459, "structure_is_from": "the Materials Project"}], "energy_above_that_mixture_meV_per_atom": -11}, "structure": {"cell": {"a": 5.935, "b": 11.52, "c": 3.623}, "sites": [["U", "4g", 0.126, 0.1494, 0], ["Re", "4g", 0.1381, 0.4062, 0], ["B", "4h", 0.027, 0.6916, 0.5], ["B", "4h", 0.1147, 0.5465, 0.5], ["B", "4h", 0.1334, 0.9672, 0.5], ["B", "4h", 0.2123, 0.8119, 0.5]], "relaxed_in": "r²SCAN", "before_relaxation": {"source": "a calculated one from the Materials Project", "space_group": "Pbam", "cell": {"a": 5.927, "b": 11.508, "c": 3.6}, "sites": [["U", "4g", 0.129, 0.1499, 0], ["Re", "4g", 0.1406, 0.4062, 0], ["B", "4h", 0.0261, 0.6928, 0.5], ["B", "4h", 0.1152, 0.5469, 0.5], ["B", "4h", 0.1321, 0.9678, 0.5], ["B", "4h", 0.2092, 0.8109, 0.5]]}}, "notes_on_the_results": {"notes": ["The formation energy is relative to α-U, hcp Re and α-rhombohedral B.", "Another structure of this formula, one from the Materials Project in space group Cmmm, lies 1 meV per atom below the crystal, which counts as a tie, and has nearly the same volume.", "The relaxed crystal is itself among the listed phases, one from the Materials Project, and the Materials Project or the COD lists a sample in its space group."]}, "run_times": {"relaxation_and_ground_state": ["The learned potential PET-OMat, first guess at the structure, which DFT may not use (24 atoms): 12 s on 4 vCPUs (AMD EPYC).", "r²SCAN single point (24 atoms, 48 k-points, spin-polarised): 34 s on 4 vCPUs (Intel Xeon).", "r²SCAN single point, 19 runs: from 8 s (24 atoms, 210 k-points, light settings) to 68 s (48 atoms, 240 k-points, spin-polarised) on 16 vCPUs (AMD EPYC), summing to 9.4 min.", "r²SCAN relaxation, 3 runs (spin-polarised): from 3.7 min (24 atoms, 160 k-points, 8 steps) to 8.4 min (48 atoms, 96 k-points, 7 steps) on 16 vCPUs (AMD EPYC), summing to 18 min.", "r²SCAN single point with band energies (48 atoms, 240 k-points, bands at 120 k-points, spin-polarised): 1.9 min on 16 vCPUs (AMD EPYC).", "r²SCAN single point with density of states (48 atoms, 54 k-points, 432-point k-mesh for the density of states, spin-polarised): 52 s on 16 vCPUs (AMD EPYC).", "r²SCAN+SOC single point with density of states (48 atoms, 54 k-points, 432-point k-mesh for the density of states): 2.6 min on 16 vCPUs (AMD EPYC).", "Together these used 8.9 vCPU-hours."]}}